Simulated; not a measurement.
{"formula": "CdO", "space_group": "Pm-3n", "property": "orbital make-up of the electronic states", "method": {"name": "r²SCAN, with Löwdin's projections of the states", "program": "our DFT code", "known_error": "In our tests on 61 crystals, our DFT code and VASP agreed within 0.05 eV on a centre and 1 point on a share nine times in ten, but another choice of orbitals often changes a share by 10 to 60% of itself, and typically moves a centre by 0.1 eV, or by 0.3 for an early metal's d and 0.7 for a metal's p."}, "notes": ["Our DFT code projects the states on free atoms' orbitals, made orthogonal by Löwdin's method, and our own script averages over energy, so counts and shares are approximate.", "A shell's centre is the mean energy of the middle 80% of its filled states, over all its element's atoms, and its marks are the means around their 10% and 90% points. Its count includes its share of the bonds, so a formally empty shell has one too.", "What a shell has below the lowest energy that is counted, as in the 2s bands of N, O and F, is left out, so its count can be short.", "In our tests against measurement (in arXiv:1505.05245 and arXiv:2007.11150), r²SCAN put the d states of Zn and Cd 1.6 to 3.2 eV too high.", "Energies are from the valence-band top, and states are counted down to −12 eV, or −17 for Cd 4d. A shell may have gaps between its marks, so its centre is a mean and needn't be a level. Weight in a distant band can pull a mark far out, and the centre too.", "The shares of the highest filled and the lowest empty state are means over any states that are degenerate with them. Those within 0.3 eV can differ, since a flatter band nearby can outweigh that state.", "The remaining notes are on the crystal's structure and ground state.", "The gap of an oxide of Zn, Cd, In or tetravalent Sn in r²SCAN is often half the real one."], "caution": "Some of these results are doubtful; see the notes after them.", "structure": {"cell": {"a": 6.216}, "sites": [["Cd", "6c", 0.25, 0, 0.5], ["O", "6d", 0.25, 0.5, 0]], "relaxed_in": "r²SCAN", "starting_structure": "a calculated one from the Open Quantum Materials Database"}, "values": {"filled_shells": {"Cd 4d": {"electrons_per_atom": 9.9, "centre_eV": -6.47, "lower_mark_eV": -7.1, "upper_mark_eV": -5.0}, "O 2p": {"electrons_per_atom": 5.3, "centre_eV": -1.85, "lower_mark_eV": -5.4, "upper_mark_eV": -0.5}}, "shares_within_0.3_eV_of_the_valence_band_top_percent": {"O 2p": 85, "Cd 4d": 13, "the rest": 2}, "shares_within_0.3_eV_of_the_conduction_band_bottom_percent": {"O 2p": 13, "Cd 4d": 1, "the rest": 86}, "shares_of_the_highest_filled_state_percent": {"O 2p": 85, "Cd 4d": 13, "the rest": 1}, "shares_of_the_lowest_empty_state_percent": {"the rest": 100}}, "ground_state": {"method": "r²SCAN", "program": "our DFT code", "energy_above_hull_meV_per_atom": 167, "magnetic_order": "none"}, "notes_on_the_results": {"notes": ["The rest of the states lies in shells that aren't named, such as most elements' outer s, or in no orbital, as between the atoms. At the conduction-band bottom it is so large that the named shells are a poor description. Most metals' empty p shells aren't projected on, so their neighbours' counts and shares take in part of that weight.", "The remaining notes are on the crystal's structure and ground state.", "The crystal lies 167 meV per atom above another structure of this formula, a measured one (COD 9006671) in space group Fm-3m."]}, "run_times": {"this_property": ["Our DFT code, r²SCAN single point with density of states (12 atoms, 5×5×5 k-mesh, 9×9×9 k-mesh for the density of states): 9 s on 16 vCPUs (AMD EPYC)."]}}